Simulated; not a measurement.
{"formula": "Y3Mg3RhPdCu", "space_group": "P-6", "property": "optical response and colour of a metal", "method": {"name": "r²SCAN", "program": "dft", "known_error": "In our tests on 21 metals, its reflectance near 633 nm missed the measured one by 4 percentage points in the median, but by 19 to 28 in copper, TiN and AuAl₂, and in an earlier test by 38 in VN."}, "notes": ["The spectrum is that of independent particles, without local fields or spin–orbit coupling. The free electrons' damping isn't calculated, but taken as 0.1 eV. The transitions between bands are smeared by 0.1 eV, and their lifetimes, which would smooth peaks and dips, are left out.", "A reflectance is a flat surface's at normal incidence, and the colour is that of its mirror reflection in daylight. They and ε are means over polarisations. The film is free-standing and has that mean ε, and the sunlight is AM1.5G. The sphere is far smaller than the wavelength, and a value for a range is a mean over photon energy.", "The lowest plasmon is taken as the first energy at which ε₁ rises through zero with an ε₂ under 2, or under 5 if that zero is sharp. The strongest peak of energy loss can lie far higher. Over 8 eV ε₁ often grazes zero, so the plasmon can be many eV wide, and another zero could have counted. Its energy hasn't been tested against measurement."], "values": {"unscreened_plasma_energy_of_free_electrons_eV": 3.29, "least_unscreened_plasma_energy_over_polarisations_eV": 2.66, "polarisation_of_plasmon_and_onset": "along c", "lowest_plasmon_eV": 12.18, "interband_onset_eV": null, "reflectance_percent": {"450 nm": 53, "550 nm": 57, "633 nm": 59, "650 nm": 60}, "permittivity_at_633_nm": {"ε1": -6.5, "ε2": 16}, "interband_ε2": {"0.5 eV": 92, "0.75 eV": 60, "1 eV": 41, "1.25 eV": 25, "1.5 eV": 21, "2 eV": 16, "3 eV": 11, "5 eV": 4.8}, "plasmonic_quality_−ε1/ε2_at_633_nm": 0.4, "colour_CIELAB": {"L*": 81, "a*": 0, "b*": 4, "C*": 4}, "sunlight_absorbed_by_an_opaque_piece_percent": 35, "daylight_through_a_10_nm_film_percent": 29, "width_of_hyperbolic_range_eV": 0.0, "absorption_of_a_small_sphere_in_water_um2_per_um3": {"400 to 700 nm": 20, "700 to 1350 nm": 5.3}, "mean_interband_ε2_from_800_to_2500_nm": 43}, "structure": {"cell": {"a": 7.47, "c": 3.934}, "sites": [["Y", "3j", 0.0762, 0.3222, 0], ["Mg", "3k", 0.4237, 0.3344, 0.5], ["Rh", "1b", 0, 0, 0.5], ["Pd", "1d", "1/3", "2/3", 0.5], ["Cu", "1e", "2/3", "1/3", 0]], "relaxed_in": "r²SCAN", "starting_structure": "a calculated one from the Open Quantum Materials Database"}, "ground_state": {"method": "r²SCAN", "program": "dft", "energy_above_hull_meV_per_atom": 0, "magnetic_order": "none"}, "notes_on_the_results": {"notes": ["The free electrons' plasma energy is 3.29 eV (2.7 across c and 4.3 along c). The plasmon is given for light polarised along c, where the crystal conducts best. With the transitions between bands, the lowest plasmon lies at 12.18 eV, where that polarisation's ε₁ rises through zero and ε₂, with the free electrons' part, is 0.72.", "For light polarised along c, the ε₂ of the transitions between bands is already over 1 at 0.3 eV, the lowest energy that is looked at, so no onset is given. A clear window, in which it stays under 1 just above the plasmon, is looked for only where the plasmon lies under 5 eV.", "At 633 nm, depending on the polarisation, it reflects 62% across c and 54% along c, a contrast of 8 points.", "The absorption of a small sphere of it in water has no strong, clear peak between 0.5 and 5 eV, but rises to 101 μm² per μm³ by 5 eV. The sphere's plasmon needs ε₁ near −3.5 and a small ε₂."]}, "run_times": {"this_property": ["r²SCAN single point with independent-particle optics (9 atoms, 396 k-points, 80 empty bands): 37 min on 4 vCPUs (AMD EPYC)."]}}